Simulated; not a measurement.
{"material": "amorphous Al₆₄B₃₀Ge₆ oxide", "family": "silicate glasses and oxynitrides", "design": {"base": "Al", "second": "Ge", "second_percent": 6, "third": "B", "third_percent": 30, "fourth": null, "fourth_percent": 0, "nitrogen": 0}, "nominal_atomic_percent": {"Al": 25.3, "B": 11.86, "Ge": 2.37, "O": 60.47}, "method": "One cell of this glass, which learned potentials quenched from the melt and DFT then relaxed. One cell's values scatter about the glass's. Springs kept the hot anions from pairing. So fast a quench leaves more disorder than a real glass has, and the composition may really crystallise or unmix. VASP then calculated the cells in r²SCAN+rVV10 at one k-point, without spin. A cell counts as relaxed if no force is over 0.15 eV/Å. A learned potential proposes how the ions follow a strain or a field, and directions in which it slides are pinned. That can leave one cell's modulus a fifth too high. The moduli are Voigt's averages, an upper bound. Neighbours are counted within 1.32 times the cation's usual distance to its three nearest anions, and their means are over the cations. The mean bond length averages each kind of bond's median. The formation energy is from the elements' crystals and molecules, whose runs had their own cutoff and k-meshes, with no correction. The electrons' responses are plain r²SCAN's. The spectrum is of independent electrons on a finer mesh, with the empty bands raised by HSE06's shift. Tauc's line is fitted where α is 30,000 to 200,000 per cm, and no gap is given where it ends well below the cells' lowest transitions. The index is at 633 nm, from ε∞ in a finite field, with that spectrum's dispersion.", "check_against_measurements": {"summary": "Against measurements on dense films and bulk glasses of oxides and oxynitrides, this method's mean error, and its root-mean-square error in a change, were: density 1% low and 5% (45 cases); Young's modulus 18% low and 21% (29 cases); index 1% high and 3% (34 cases); dielectric constant κ 3% low and 37% (76 cases); Tauc gap 13% low and 23% (31 cases, and 1 with no value). Over amorphous materials of all sorts, they were 1% high and 2% for 50 bond lengths, and 1% high and 13% for 53 coordination numbers. No formation energy or thermal conductivity was compared.", "properties": {"density": {"bar": "met", "least_change_taken_as_resolved": "12%"}, "Young's modulus": {"bar": "missed, with an error in a change of 21% (23% among films), against a bar of 11% and 64% for predicting no change", "least_change_taken_as_resolved": "26%"}, "refractive index": {"bar": "missed, with an error in a change of 4.1% among films, against a bar of 3.5% and 19% for predicting no change", "least_change_taken_as_resolved": "7%"}, "dielectric constant κ": {"bar": "missed, with an error in a change of 37% (45% among films), against a bar of 15% and 90% for predicting no change", "least_change_taken_as_resolved": "57%"}, "Tauc gap": {"bar": "missed, with an error in a change of 23%, against a bar of 9% and 39% for predicting no change", "least_change_taken_as_resolved": "26%"}, "mean bond length": {"bar": "missed, with an error in a change of 2.7% among films, against a bar of 2% and 22% for predicting no change", "least_change_taken_as_resolved": "4%"}, "mean coordination number": {"bar": "missed, with an error in a change of 13% (15% among films), against a bar of 10% and 69% for predicting no change", "least_change_taken_as_resolved": "17%"}}}, "atoms_in_the_cell": {"Al": 26, "B": 12, "Ge": 2, "O": 61}, "density_g_per_cm3": 3.017, "youngs_modulus_gpa": 137.849, "mean_coordination": 4.175, "mean_bond_length_angstrom": 1.713, "formation_energy_ev_per_atom": -2.948, "bulk_modulus_gpa": 102.616, "shear_modulus_gpa": 54.011, "failures": [], "structure_from_the_learned_potential": {"cubic_cell_side_angstrom": 10.244, "positions_angstrom": {"Al": [[5.154, 1.442, 10.195], [0.378, 2.903, 9.064], [7.684, 3.516, 3.908], [5.885, 7.6, 4.665], [7.448, 4.24, 0.817], [5.824, 5.78, 2.271], [0.37, 3.796, 1.656], [8.386, 2.098, 6.836], [6.749, 7.077, 9.775], [6.069, 4.764, 5.894], [8.137, 1.416, 9.808], [2.965, 2.464, 7.962], [4.015, 10.229, 5.85], [0.464, 0.58, 1.052], [4.481, 9.117, 8.741], [8.632, 6.4, 5.26], [3.812, 6.603, 8.404], [8.663, 8.927, 1.245], [9.892, 5.944, 10.079], [2.234, 1.535, 3.543], [3.451, 8.918, 3.597], [6.12, 9.115, 2.018], [3.356, 6.059, 5.207], [5.846, 1.259, 7.486], [1.303, 8.695, 8.815], [2.905, 9.681, 1.086]], "B": [[10.223, 5.083, 7.264], [9.919, 6.84, 2.599], [7.025, 1.633, 2.034], [4.906, 2.436, 4.721], [8.971, 9.693, 3.483], [1.984, 4.141, 5.881], [6.571, 3.929, 8.176], [1.95, 7.25, 2.922], [9.984, 2.675, 4.346], [2.299, 4.759, 9.872], [9.199, 7.277, 8.141], [1.557, 0.55, 7.425]], "Ge": [[3.71, 3.555, 2.243], [8.241, 9.259, 6.2]], "O": [[6.398, 5.773, 0.611], [3.351, 5.543, 9.67], [7.002, 4.494, 2.584], [6.204, 0.658, 1.507], [2.069, 0.773, 1.951], [4.207, 5.173, 2.522], [7.775, 9.3, 2.894], [0.861, 1.996, 4.527], [5.092, 9.855, 7.304], [1.259, 1.742, 8.053], [7.09, 3.77, 9.369], [4.365, 9.255, 2.146], [7.695, 4.958, 5.188], [2.829, 0.076, 4.44], [8.734, 8.52, 7.673], [7.419, 7.768, 5.556], [0.199, 2.332, 0.534], [2.811, 7.276, 4.032], [7.224, 1.874, 3.322], [5.011, 1.47, 5.67], [9.61, 3.444, 3.244], [0.227, 7.298, 8.893], [8.907, 2.635, 5.262], [9.089, 0.068, 0.227], [5.905, 4.989, 7.626], [2.154, 3.532, 9.256], [2.333, 4.758, 4.743], [2.138, 8.367, 2.197], [9.514, 6.28, 6.874], [9.16, 4.709, 0.903], [9.928, 9.904, 2.525], [4.58, 2.132, 8.519], [6.826, 2.908, 7.167], [9.128, 6.854, 3.678], [0.645, 4.359, 6.35], [9.55, 7.333, 1.338], [4.762, 8.883, 4.875], [5.159, 6.082, 5.138], [0.955, 6.349, 2.779], [6.591, 0.948, 9.149], [5.761, 3.485, 4.738], [3.921, 2.391, 3.718], [1.983, 3.289, 2.383], [0.828, 9.684, 7.456], [8.325, 6.621, 9.083], [6.021, 7.41, 2.933], [2.973, 8.199, 8.716], [4.12, 10.209, 10.067], [5.338, 7.536, 8.84], [9.077, 2.118, 8.444], [7.679, 2.386, 1.042], [1.408, 9.673, 0.021], [2.844, 0.659, 7.008], [1.23, 5.109, 0.461], [3.159, 6.353, 6.861], [10.085, 4.657, 8.553], [4.58, 2.763, 0.986], [2.9, 3.414, 6.533], [7.527, 0.543, 6.612], [9.259, 9.68, 4.828], [7.036, 8.471, 0.594]]}}, "structure_relaxed_by_dft": {"cubic_cell_side_angstrom": 10.243, "positions_angstrom": {"Al": [[5.15, 1.445, 10.196], [0.378, 2.9, 9.064], [7.688, 3.517, 3.916], [5.887, 7.597, 4.663], [7.449, 4.241, 0.824], [5.827, 5.779, 2.273], [0.369, 3.803, 1.662], [8.38, 2.101, 6.839], [6.749, 7.075, 9.774], [6.073, 4.766, 5.894], [8.137, 1.423, 9.811], [2.96, 2.456, 7.957], [4.018, 10.221, 5.85], [0.463, 0.582, 1.05], [4.487, 9.112, 8.746], [8.64, 6.399, 5.257], [3.812, 6.603, 8.399], [8.66, 8.932, 1.241], [9.888, 5.949, 10.084], [2.239, 1.535, 3.54], [3.447, 8.912, 3.595], [6.118, 9.116, 2.018], [3.361, 6.062, 5.202], [5.848, 1.26, 7.488], [1.301, 8.691, 8.815], [2.905, 9.677, 1.083]], "B": [[10.223, 5.085, 7.258], [9.916, 6.835, 2.596], [7.019, 1.633, 2.046], [4.911, 2.431, 4.721], [8.968, 9.704, 3.484], [1.992, 4.139, 5.867], [6.571, 3.935, 8.186], [1.954, 7.233, 2.911], [9.991, 2.683, 4.355], [2.304, 4.754, 9.865], [9.193, 7.273, 8.143], [1.549, 0.544, 7.412]], "Ge": [[3.711, 3.56, 2.244], [8.236, 9.262, 6.206]], "O": [[6.401, 5.774, 0.615], [3.356, 5.542, 9.668], [6.994, 4.486, 2.588], [6.191, 0.662, 1.518], [2.071, 0.768, 1.951], [4.205, 5.184, 2.52], [7.771, 9.303, 2.892], [0.878, 2.009, 4.536], [5.093, 9.854, 7.308], [1.251, 1.737, 8.048], [7.092, 3.775, 9.38], [4.363, 9.253, 2.149], [7.701, 4.957, 5.188], [2.834, 0.077, 4.437], [8.712, 8.519, 7.687], [7.42, 7.765, 5.551], [0.199, 2.335, 0.538], [2.81, 7.274, 4.031], [7.223, 1.873, 3.338], [5.011, 1.463, 5.672], [9.609, 3.451, 3.25], [0.229, 7.293, 8.893], [8.913, 2.639, 5.271], [9.086, 0.073, 0.223], [5.906, 4.996, 7.627], [2.158, 3.523, 9.249], [2.351, 4.756, 4.727], [2.142, 8.348, 2.178], [9.511, 6.287, 6.873], [9.159, 4.719, 0.918], [9.926, 9.917, 2.521], [4.572, 2.124, 8.52], [6.823, 2.909, 7.174], [9.132, 6.864, 3.682], [0.65, 4.383, 6.329], [9.552, 7.338, 1.335], [4.76, 8.876, 4.879], [5.161, 6.081, 5.135], [0.955, 6.328, 2.777], [6.589, 0.955, 9.157], [5.765, 3.484, 4.747], [3.927, 2.389, 3.712], [1.982, 3.288, 2.379], [0.82, 9.669, 7.446], [8.323, 6.608, 9.086], [6.019, 7.41, 2.93], [2.974, 8.197, 8.711], [4.121, 10.205, 10.069], [5.339, 7.53, 8.837], [9.074, 2.124, 8.446], [7.68, 2.386, 1.051], [1.408, 9.68, 0.012], [2.84, 0.654, 6.998], [1.227, 5.103, 0.451], [3.153, 6.341, 6.859], [10.086, 4.65, 8.546], [4.595, 2.782, 0.983], [2.896, 3.399, 6.525], [7.522, 0.55, 6.625], [9.252, 9.695, 4.832], [7.036, 8.467, 0.594]]}}, "run_times": ["melt and quench on the learned potential PET-MAD-S 1.6 (with VASP's single points, to correct its pressure), 6 runs (99 to 104 atoms): 3,633 to 6,654 s each on 4 vCPUs (AMD EPYC, Intel Xeon).", "r²SCAN+rVV10 relaxation in VASP, 6 runs (99 to 104 atoms): 381 to 623 s each on 16 vCPUs (AMD EPYC, Intel Xeon).", "r²SCAN response to a field in VASP, 4 runs (99 to 104 atoms): 570 to 905 s each on 16 vCPUs (AMD EPYC, Intel Xeon).", "r²SCAN+rVV10 force constants in VASP, 4 runs (99 to 104 atoms): 882 to 1,055 s each on 16 vCPUs (AMD EPYC).", "r²SCAN+rVV10 elastic constants in VASP, 5 runs (99 to 101 atoms): 952 to 1,770 s each on 16 vCPUs (AMD EPYC).", "HSE06 levels in VASP, 4 runs (99 to 104 atoms): 147 to 174 s each on 16 vCPUs (AMD EPYC).", "r²SCAN optical spectrum in VASP, 4 runs (99 to 104 atoms): 475 to 1,049 s each on 16 vCPUs (AMD EPYC).", "r²SCAN+rVV10 elastic constants in VASP, with no result: 1,218 s on 16 vCPUs (AMD EPYC)."]}